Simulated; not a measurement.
{"formula": "MgMn4O8", "space_group": "Pc", "property": "band gap", "method": {"name": "HSE06, without phonons or spin–orbit coupling", "program": "dft", "known_error": "In our tests on 44 magnetic insulators of 3d metals, HSE06 missed the measured gap, mostly an edge of absorption, by 0.7 eV on average, and was usually too wide."}, "notes": ["The least direct gap is taken within one spin.", "Coordinates of k are in the reciprocal axes of the conventional cell.", "The remaining notes are on the crystal's structure and ground state.", "r²SCAN+U can choose the wrong magnetic order, or give one to a crystal that really has none."], "caution": "The crystal's structure or ground state is in some doubt; see the notes after the results.", "structure": {"cell": {"a": 5.952, "b": 5.969, "c": 9.996, "beta": 126.25}, "sites": [["Mg", "2a", 0, 0.2465, 0], ["Mn", "2a", 0.1433, 0.244, 0.3782], ["Mn", "2a", 0.6355, 0.0067, 0.1176], ["Mn", "2a", 0.6363, 0.2344, 0.3779], ["Mn", "2a", 0.6335, 0.4865, 0.6274], ["O", "2a", 0.4109, 0.4445, 0.39], ["O", "2a", 0.4128, 0.2291, 0.1361], ["O", "2a", 0.4198, 0.23, 0.6122], ["O", "2a", 0.4334, 0.0071, 0.3902], ["O", "2a", 0.8483, 0.4769, 0.3656], ["O", "2a", 0.8538, 0.2083, 0.6079], ["O", "2a", 0.8646, 0.2581, 0.1386], ["O", "2a", 0.8724, 0.0269, 0.3602]], "relaxed_in": "r²SCAN+U (U = 1.7 eV on Mn)", "starting_structure": "a calculated one from the Alexandria database"}, "values": {"band_gap_eV": 2.07, "gap_type": "between opposite spins", "valence_top_at": "Γ", "conduction_bottom_at": "zone-boundary point k = (0.5, 0.5, −0.5)", "least_direct_gap_eV": 2.28, "least_direct_gap_at": "Γ", "sizes_of_the_largest_moments_within_atomic_spheres_μB": {"Mn": 3.35, "O": 0.1}}, "ground_state": {"method": "r²SCAN+U", "program": "dft", "energy_above_hull_meV_per_atom": 61, "band_gap_eV": 0.8, "magnetic_order": "ferrimagnetic", "kind_of_order_is_decided_in_this_method": false}, "notes_on_the_results": {"notes": ["The valence top is in the minority spin, and the conduction bottom in the other.", "The remaining notes are on the crystal's structure and ground state.", "Another structure of this formula, one from the Materials Project in space group R-3m, lies 10 meV per atom below the crystal.", "The magnetic order is undecided, since the lowest states are too close to rank with confidence.", "The gap depends on the order: in r²SCAN+U and on the same k-points, another state, with opposed spins and no net moment, has a gap that is 0.39 eV wider.", "In its magnetic order, a distortion shifts atoms by up to 0.01 Å, which is averaged out in the structure that is given."]}, "run_times": {"this_property": ["HSE06 single point with band energies (26 atoms, 24 k-points, bands at 4 k-points, spin-polarised): 80 s on 16 vCPUs (AMD EPYC)."]}}